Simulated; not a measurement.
{"formula": "LaIrP", "space_group": "I4_1md", "property": "electron–phonon coupling and superconductivity", "method": {"name": "Harmonic phonons and their coupling to the electrons by linear response in r²SCAN, without spin–orbit coupling, and then the isotropic Eliashberg equations, with an assumed μ* of 0.13, the conventional value (arXiv:cond-mat/9604124), which we take at the phonons' root mean square energy", "program": "dft", "known_error": "In our tests on 39 superconductors it gave 0.3 to 5.5 times the measured transition temperature, and typically 1.3 times, on 20 its λ was typically 1.5 times the value inferred from experiment, and a few metals that hardly superconduct, or don't, got transitions of up to 12 K."}, "notes": ["The mesh of phonons stands for a supercell 11 Å wide. The electrons' smearing of 0.4 eV, with which the phonons were calculated, can hide a weak charge-density wave. For the sums over the Fermi surface, the phonons and their coupling were interpolated onto a much denser mesh.", "Spin–orbit coupling is left out, which may matter with Ir.", "Our own script gets the gap at 0 K, which is Δ and not 2Δ, from the isotropic transition by Mitrović's fit, the coherence length from that gap, and the penetration depth from λ and the plasma energy, as means over directions for a crystal without defects.", "The remaining notes are on the crystal's structure and ground state.", "A real form can lie above another if it is made at high pressure or temperature. DFT can also misrank two forms, as r²SCAN puts rutile above anatase, and hcp Co above bcc."], "caution": "The crystal's structure or ground state is in some doubt; see the notes after the results.", "structure": {"cell": {"a": 4.161, "c": 14.307}, "sites": [["La", "4a", 0, 0, 0], ["Ir", "4a", 0, 0, 0.4115], ["P", "4a", 0, 0, 0.5788]], "relaxed_in": "r²SCAN", "starting_structure": "a calculated one from the Materials Project"}, "values": {"electron_phonon_coupling_lambda": 0.81, "lambda_by_the_element_that_moves": {"La": 0.24, "Ir": 0.35, "P": 0.22}, "three_lowest_branches_share_of_lambda_percent": 29, "most_strongly_coupled_share_of_the_zone_that_gives_half_of_lambda_percent": 41, "superconducting_temperature_K": 5.4, "superconducting_temperature_at_other_mu_star_K": {"0.10": 6.8, "0.16": 4.1}, "superconducting_temperature_anisotropic_K": 5.4, "superconducting_temperature_by_mcmillans_formula_K": 5.8, "superconducting_temperature_by_allen_and_dynes_formula_K": 6.1, "superconducting_gap_meV": 0.85, "gap_spread_percent": 39, "london_penetration_depth_nm": 83, "coherence_length_nm": 54, "sommerfeld_coefficient_with_phonon_enhancement_mJ_per_K2_per_mol_of_formula_units": 6.6, "states_of_both_spins_at_fermi_level_per_eV_per_atom": 0.52, "plasma_energy_eV": 3.2, "root_mean_square_fermi_speed_1e6_m_per_s": 0.4, "coupling_weighted_logarithmic_mean_phonon_energy_meV": 13, "coupling_weighted_root_mean_square_phonon_energy_meV": 17, "lambda_times_mean_square_phonon_energy_meV2": 250, "phonon_energy_below_which_half_of_lambda_lies_meV": 11, "highest_phonon_energy_meV": 41}, "measured": ["Measured: electron–phonon coupling constant 0.67.", "Measured: superconducting temperature 5.3 K."], "ground_state": {"method": "r²SCAN", "program": "dft", "energy_above_hull_meV_per_atom": 36, "magnetic_order": "none"}, "notes_on_the_results": {"notes": ["The anisotropic transition temperature is from equations that let the gap vary over the Fermi surface, and follow the density of states away from the Fermi level. At a quarter of that temperature, the middle 90% of the states at the Fermi level have gaps of 0.67 to 1.00 meV, a spread of 39% of their mean.", "With an eighth of the points on the mesh for the Fermi surface, λ comes out within 1%, and the transition within 0.1 K. The full mesh's density of states is within 3% of the converged one. The phonons' own mesh wasn't refined. The phonons were calculated directly at none of the wavevectors that would double the primitive cell, so an instability there could be missed.", "The remaining notes are on the crystal's structure and ground state.", "The crystal lies 36 meV per atom above another structure of this formula, one from Alexandria in space group P2_13."]}, "run_times": {"this_property": ["r²SCAN single point, 2 runs (6 atoms): 8 s (72 k-points) and 17 s (800 k-points) on 4 vCPUs (Intel Xeon).", "r²SCAN relaxation (6 atoms, 400 k-points, 2 steps): 18 s on 4 vCPUs (Intel Xeon).", "r²SCAN DFPT electron–phonon coupling with its ground state, Boltzmann resistivity and Eliashberg equations (6 atoms, 243 k-points, 9-point q-mesh, 4,608-point fine k- and q-mesh): 20 min on 16 vCPUs (AMD EPYC).", "Together these used 5.3 vCPU-hours."]}}